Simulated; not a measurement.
{"material": "amorphous SiO₂/largely crystalline HfO₂ with an oxide layer of 75% Al and 25% B", "family": "dipole layers between amorphous silica and largely crystalline hafnia", "design": {"dopant": "Al", "codopant": "B", "share": 25}, "added_cations_1e14_per_cm2": {"Al": 5.44, "B": 1.81}, "method": "Learned potentials made this structure. NEP89 quenched the two films, and PET-MAD relaxed them, and then, with every mass set to 25 u, melted the middle of the stack at 5000 K, held it at 3200 K for 4.5 ps, cooled it to 1400 K in 9 ps and then to 100 K, and relaxed it. r²SCAN at 500 eV (PAW, Γ point, dipole correction) then relaxed it for up to 12 steps, towards 0.12 eV/Å. Atoms tagged 0 stayed where the potentials put them, and those tagged 2 moved as one body. The undoped stacks' and crystalline oxides' values were calculated beforehand in the DFT code, with the same PAW files. A threshold shift is the vacuum step of a blank, which is the same stack with a layer of HfO₂, less this stack's.", "check_against_measurements": "This method missed its check: for six elements, differences between mean shifts were 0.32 V off, where 0.25 was allowed and predicting no change gives 0.44. That supports a large change's direction, and not its size. The other quantities are unchecked. Measured with Al alone, in other stacks: +40 mV for each 10¹⁴/cm² (Suarez-Segovia et al., IEEE Electron Device Letters), and +0.12 V for 0.56 nm of its oxide (Zheng et al., IEEE Transactions on Electron Devices, 2022). No measured shift was compared for B.", "limits": "There is no silicon channel, gate metal or fixed charge, and the layer was put at the interface by hand. The potentials have no explicit long-range electrostatics. PET-MAD's energies favour large dipoles more than r²SCAN's do, so it probably exaggerates differences between layers. The slab's free faces can set its gap. The melt's height is fixed by an assumed volume for each oxide, which the added thickness mostly repeats.", "note": "This is one small glass. Its step scatters from glass to glass by 0.6 to 1.2 V, depending on the layer, so only the mean of many is a prediction. A state's shares are as the DFT code divides it among the atoms, and another division would give other shares.", "zero_of_the_shifts": "The blank only adds HfO₂ to HfO₂, which should shift nothing, yet its vacuum step lies 0.26 ± 0.05 V from that of the stack with no layer, for an unknown cause. So the zero of these shifts is unsure by about that much, and those from the blank were mostly more negative than the measured ones.", "threshold_shift_of_all_cells_V": {"mean": 0.13, "standard_error": 0.077, "cells": 128, "mean_from_the_stack_with_no_layer": 0.394}, "r2SCAN": {"vacuum_step_hafnia_less_silica_eV": -2.389, "slab_gap_eV": 3.705, "highest_filled_state_shares": {"Si": 0.0, "O": 0.94, "Hf": 0.04, "Al": 0.0, "B": 0.01}, "lowest_empty_state_shares": {"Si": 0.0, "O": 0.39, "Hf": 0.61, "Al": 0.0, "B": 0.0}, "threshold_shift_V": 0.477, "largest_force_left_eV_per_angstrom": 0.105, "dopants": {"Al": {"effective_coordination_number": 3.97, "oxygen_bond_angstrom": 1.786, "share_of_its_oxygens_on_Si": 0.32, "share_of_its_oxygens_on_Hf": 0.63}, "B": {"effective_coordination_number": 2.94, "oxygen_bond_angstrom": 1.367, "share_of_its_oxygens_on_Si": 0.5, "share_of_its_oxygens_on_Hf": 0.33}}, "Si_O_Si_bridges": 43, "oxygens_on_one_Si": 10, "O_O_bonds": 0}, "structure_from_the_learned_potentials": {"cell_angstrom": [10.5, 10.5, 29.0], "elements": "Si Si O O O O Si Si O Si Si Si O O Si O O O O O Si Si Si O Si Si O O Si Si O Si O O O O O Si Si O O O O O O O O O O O Si O Si O O O Si O O O Si O O O O O O O O Si Si O O O O O O O O Hf Hf O Hf Hf O O Hf O O Hf Hf O O O Hf O O O O O O O Hf O O Hf Hf Hf Hf O O Hf Hf O O O Hf Hf O O O O O O Hf O O Hf Hf O O O O Hf O O Hf O O O Hf O Hf O Al O O B O O Al O O O O O B Al Al O Al O Al O", "tags": "01010001011101111101010101100000111011110001101110110101101000011001101012222211222222211221121212121111111222211221222111212212121221111122111111111111111111111111", "positions_angstrom": [[0.085, 1.847, 6.564], [1.813, 6.737, 10.548], [5.733, 1.923, 9.227], [10.393, 4.841, 12.436], [9.48, 2.924, 5.933], [9.494, 8.159, 6.504], [8.336, 3.964, 6.56], [0.123, 9.208, 10.038], [6.788, 7.422, 6.275], [4.066, 2.932, 11.788], [6.903, 1.319, 10.18], [0.934, 0.963, 11.951], [6.843, 3.628, 5.986], [1.355, 5.174, 10.296], [2.557, 6.446, 13.681], [2.998, 3.027, 12.974], [2.538, 6.52, 12.039], [0.799, 7.965, 10.849], [8.656, 5.58, 6.456], [7.97, 0.077, 17.514], [0.212, 9.227, 6.856], [8.958, 5.667, 12.272], [4.4, 2.756, 8.832], [6.473, 10.267, 10.347], [8.275, 7.118, 6.936], [8.23, 7.607, 10.152], [4.133, 6.66, 14.04], [4.267, 8.167, 5.493], [3.259, 9.254, 6.243], [3.869, 7.798, 8.612], [1.657, 8.867, 6.132], [5.261, 3.991, 6.246], [4.544, 1.372, 11.774], [7.805, 4.552, 12.214], [9.046, 8.996, 10.253], [4.216, 2.88, 5.621], [0.53, 0.145, 10.627], [3.935, 0.146, 12.616], [6.817, 3.362, 12.533], [3.685, 3.255, 10.219], [1.594, 2.156, 6.015], [10.28, 0.24, 6.368], [2.362, 7.375, 9.039], [4.733, 8.155, 9.891], [1.067, 2.547, 11.493], [8.092, 7.309, 8.556], [8.366, 1.48, 9.494], [2.331, 0.242, 12.45], [7.112, 2.067, 11.611], [3.715, 9.208, 7.814], [7.125, 2.002, 15.339], [6.893, 7.836, 11.052], [5.203, 6.975, 6.172], [5.314, 3.869, 12.202], [8.313, 3.641, 8.141], [6.962, 3.012, 14.108], [5.725, 8.942, 10.879], [0.012, 2.103, 8.166], [9.006, 6.361, 10.803], [4.516, 6.73, 7.612], [3.172, 1.799, 6.292], [5.078, 5.465, 5.547], [3.427, 1.845, 7.903], [8.667, 6.744, 13.391], [9.744, 3.689, 10.215], [3.462, 0.288, 5.736], [4.916, 3.97, 7.859], [10.33, 9.716, 15.627], [4.758, 9.33, 12.14], [9.313, 2.744, 9.034], [0.498, 4.045, 11.141], [0.502, 9.185, 8.474], [0.744, 7.882, 17.291], [4.414, 4.347, 21.694], [1.938, 2.591, 23.452], [4.747, 6.096, 23.506], [9.997, 2.589, 23.506], [1.938, 6.094, 23.453], [5.124, 9.949, 16.238], [9.742, 6.153, 17.747], [3.304, 9.593, 21.979], [7.187, 9.595, 23.45], [5.892, 7.842, 23.08], [0.64, 4.339, 23.082], [4.414, 0.844, 21.695], [1.886, 7.844, 21.493], [0.639, 7.84, 23.08], [8.793, 7.906, 18.094], [6.119, 2.375, 16.558], [0.643, 0.84, 23.082], [8.555, 9.592, 21.979], [0.928, 4.651, 17.007], [6.781, 6.116, 17.872], [9.667, 0.841, 21.694], [4.396, 2.556, 17.661], [7.137, 7.84, 21.493], [3.279, 3.116, 15.935], [1.938, 9.592, 23.452], [0.105, 1.007, 17.721], [7.188, 6.095, 23.453], [5.478, 3.914, 18.704], [3.118, 9.653, 19.849], [7.293, 4.493, 19.278], [9.523, 6.675, 15.79], [8.037, 2.556, 19.729], [1.866, 7.827, 19.27], [1.828, 4.413, 19.422], [3.303, 6.096, 21.979], [5.889, 0.842, 23.081], [4.746, 9.592, 23.506], [7.184, 2.592, 23.451], [4.219, 9.758, 18.175], [9.872, 9.595, 17.709], [9.997, 6.09, 23.504], [1.887, 4.343, 21.496], [8.22, 9.602, 19.916], [8.554, 2.59, 21.98], [8.554, 6.091, 21.979], [4.744, 2.596, 23.507], [5.826, 6.218, 20.031], [3.01, 2.578, 19.795], [4.212, 0.275, 14.223], [9.664, 4.338, 21.695], [3.519, 7.822, 18.043], [3.304, 2.595, 21.979], [7.136, 0.842, 21.495], [3.243, 4.468, 17.989], [5.889, 4.344, 23.082], [10.267, 2.934, 17.098], [7.134, 4.344, 21.496], [8.558, 6.024, 19.839], [1.887, 0.845, 21.494], [9.665, 7.842, 21.692], [7.241, 7.613, 19.409], [0.674, 9.581, 19.287], [3.117, 6.121, 19.882], [7.25, 0.776, 19.335], [0.561, 2.892, 19.063], [4.415, 7.844, 21.692], [9.997, 9.59, 23.506], [1.616, 1.022, 19.283], [0.665, 6.132, 19.249], [4.732, 5.954, 18.376], [2.976, 0.865, 17.758], [7.861, 6.953, 14.918], [6.287, 6.169, 14.964], [6.078, 8.881, 18.298], [5.271, 0.102, 15.031], [6.566, 0.534, 14.805], [0.783, 2.319, 15.253], [2.702, 4.818, 16.297], [10.369, 0.806, 13.14], [5.35, 0.95, 18.779], [8.773, 1.867, 15.641], [1.554, 7.515, 14.36], [2.162, 5.006, 14.537], [4.961, 6.218, 15.056], [10.191, 0.893, 14.845], [2.226, 3.132, 14.489], [7.577, 8.521, 15.533], [0.322, 7.925, 15.485], [8.847, 4.264, 17.724], [6.842, 9.448, 16.699], [4.269, 5.8, 16.23]]}, "structure_after_r2SCAN": {"cell_angstrom": [10.5, 10.5, 29.0], "elements": "Si Si O O O O Si Si O Si Si Si O O Si O O O O O Si Si Si O Si Si O O Si Si O Si O O O O O Si Si O O O O O O O O O O O Si O Si O O O Si O O O Si O O O O O O O O Si Si O O O O O O O O Hf Hf O Hf Hf O O Hf O O Hf Hf O O O Hf O O O O O O O Hf O O Hf Hf Hf Hf O O Hf Hf O O O Hf Hf O O O O O O Hf O O Hf Hf O O O O Hf O O Hf O O O Hf O Hf O Al O O B O O Al O O O O O B Al Al O Al O Al O", "tags": "01010001011101111101010101100000111011110001101110110101101000011001101012222211222222211221121212121111111222211221222111212212121221111122111111111111111111111111", "positions_angstrom": [[0.085, 1.847, 6.564], [1.845, 6.815, 10.532], [5.733, 1.923, 9.227], [10.444, 4.812, 12.398], [9.48, 2.924, 5.933], [9.494, 8.159, 6.504], [8.336, 3.964, 6.56], [0.159, 9.268, 10.041], [6.788, 7.422, 6.275], [4.15, 3.049, 11.703], [6.918, 1.347, 10.175], [1.08, 1.07, 11.898], [6.843, 3.628, 5.986], [1.403, 5.251, 10.313], [2.877, 6.758, 13.551], [3.108, 3.181, 12.898], [2.709, 6.677, 11.94], [0.861, 8.055, 10.877], [8.656, 5.58, 6.456], [8.407, 0.511, 17.325], [0.212, 9.227, 6.856], [9.089, 5.74, 12.166], [4.4, 2.756, 8.832], [6.516, 10.29, 10.35], [8.275, 7.118, 6.936], [8.291, 7.663, 10.123], [4.479, 6.95, 13.803], [4.267, 8.167, 5.493], [3.259, 9.254, 6.243], [3.869, 7.798, 8.612], [1.657, 8.867, 6.132], [5.261, 3.991, 6.246], [4.605, 1.484, 11.648], [7.841, 4.752, 11.952], [9.077, 9.07, 10.243], [4.216, 2.88, 5.621], [0.614, 0.19, 10.638], [4.068, 0.274, 12.552], [6.927, 3.541, 12.384], [3.701, 3.361, 10.168], [1.594, 2.156, 6.015], [10.28, 0.24, 6.368], [2.362, 7.375, 9.039], [4.744, 8.182, 9.886], [1.249, 2.613, 11.362], [8.092, 7.309, 8.556], [8.38, 1.481, 9.49], [2.456, 0.348, 12.467], [7.169, 2.158, 11.58], [3.715, 9.208, 7.814], [7.465, 2.383, 15.194], [6.944, 7.852, 11.022], [5.203, 6.975, 6.172], [5.401, 3.982, 12.099], [8.313, 3.641, 8.141], [7.207, 3.375, 13.974], [5.767, 8.955, 10.854], [0.012, 2.103, 8.166], [9.184, 6.471, 10.724], [4.516, 6.73, 7.612], [3.172, 1.799, 6.292], [5.078, 5.465, 5.547], [3.427, 1.845, 7.903], [8.934, 6.816, 13.305], [9.802, 3.689, 10.194], [3.462, 0.288, 5.736], [4.916, 3.97, 7.859], [10.745, 10.147, 15.577], [4.823, 9.41, 12.117], [9.313, 2.744, 9.034], [0.574, 4.07, 11.084], [0.502, 9.185, 8.474], [1.208, 8.315, 17.172], [4.972, 4.829, 21.496], [2.496, 3.074, 23.254], [5.305, 6.579, 23.308], [10.555, 3.072, 23.308], [2.496, 6.576, 23.254], [5.545, 10.29, 16.077], [10.228, 6.61, 17.607], [3.862, 10.076, 21.781], [7.745, 10.078, 23.252], [6.45, 8.325, 22.882], [1.198, 4.821, 22.883], [4.972, 1.327, 21.497], [2.445, 8.327, 21.295], [1.198, 8.322, 22.882], [9.244, 8.348, 17.904], [6.506, 2.75, 16.445], [1.201, 1.322, 22.884], [9.113, 10.075, 21.781], [1.384, 5.079, 16.927], [7.259, 6.582, 17.68], [10.225, 1.323, 21.496], [4.814, 3.004, 17.565], [7.695, 8.322, 21.295], [3.654, 3.511, 15.837], [2.496, 10.074, 23.254], [0.502, 1.462, 17.657], [7.746, 6.578, 23.255], [5.959, 4.388, 18.525], [3.636, 10.108, 19.682], [7.764, 4.968, 19.092], [9.959, 7.13, 15.658], [8.551, 3.023, 19.512], [2.374, 8.289, 19.095], [2.309, 4.897, 19.238], [3.861, 6.578, 21.781], [6.448, 1.325, 22.883], [5.304, 10.075, 23.308], [7.743, 3.074, 23.253], [4.71, 10.212, 18.001], [10.314, 10.042, 17.646], [10.556, 6.573, 23.306], [2.445, 4.825, 21.298], [8.798, 10.105, 19.697], [9.112, 3.072, 21.782], [9.112, 6.573, 21.78], [5.302, 3.079, 23.309], [6.334, 6.686, 19.843], [3.548, 3.041, 19.587], [4.532, 0.542, 14.104], [10.222, 4.821, 21.497], [4.003, 8.281, 17.864], [3.862, 3.078, 21.781], [7.695, 1.324, 21.296], [3.723, 4.932, 17.827], [6.447, 4.826, 22.884], [10.683, 3.37, 17.01], [7.692, 4.827, 21.298], [9.062, 6.496, 19.644], [2.445, 1.328, 21.296], [10.223, 8.324, 21.494], [7.719, 8.084, 19.222], [1.197, 10.032, 19.156], [3.643, 6.581, 19.698], [7.738, 1.255, 19.129], [1.071, 3.344, 18.945], [4.974, 8.327, 21.494], [10.555, 10.073, 23.308], [2.107, 1.469, 19.128], [1.162, 6.604, 19.125], [5.213, 6.417, 18.172], [3.429, 1.291, 17.593], [8.245, 7.315, 14.794], [6.636, 6.612, 14.812], [6.567, 9.345, 18.139], [5.63, 0.438, 14.863], [6.912, 0.914, 14.649], [1.107, 2.693, 15.199], [3.128, 5.231, 16.152], [10.526, 1.066, 13.104], [5.818, 1.388, 18.66], [9.099, 2.289, 15.508], [1.977, 7.893, 14.27], [2.506, 5.344, 14.434], [5.316, 6.624, 14.852], [10.485, 1.29, 14.786], [2.533, 3.476, 14.444], [7.99, 8.916, 15.33], [0.754, 8.378, 15.378], [9.301, 4.742, 17.568], [7.301, 9.882, 16.491], [4.634, 6.262, 16.051]]}, "run_times": ["melt and quench of 2 cells with the learned potential PET-MAD, 64 runs (164 atoms): 2,180 to 7,327 s each on 4 vCPUs (AMD EPYC, Intel Xeon).", "r²SCAN relaxation, 128 runs (164 atoms): 112 to 1,046 s each on 16 vCPUs (AMD EPYC, Intel Xeon).", "HSE06 single point, 4 runs (164 atoms): 366 to 703 s each on 16 vCPUs (AMD EPYC)."]}